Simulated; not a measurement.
{"formula": "K2SrCl4", "space_group": "Pbam", "property": "band gap", "method": {"name": "HSE06, without phonons or spin–orbit coupling, but for the values that name the coupling", "program": "dft"}, "values": {"band_gap_eV": 6.54, "gap_type": "direct", "valence_top_at": "Γ", "conduction_bottom_at": "Γ", "least_direct_gap_eV": 6.54, "band_gap_with_spin_orbit_eV": 6.52}, "structure": {"cell": {"a": 7.689, "b": 12.565, "c": 4.438}, "sites": [["K", "4g", 0.0786, 0.3165, 0], ["Sr", "2b", 0, 0, 0.5], ["Cl", "4g", 0.2336, 0.0474, 0], ["Cl", "4h", 0.1426, 0.7913, 0.5]], "relaxed_in": "r²SCAN+rVV10", "starting_structure": "a calculated one from the Alexandria database"}, "ground_state": {"method": "r²SCAN+rVV10", "program": "dft", "energy_above_hull_meV_per_atom": 18, "band_gap_eV": 5.73, "magnetic_order": "none"}, "notes_on_the_results": {"notes": ["The gap with spin–orbit coupling is HSE06's, less the 0.02 eV that the coupling takes from the gap in r²SCAN on this structure.", "The remaining notes are on the crystal's structure and ground state.", "Another structure of this formula, one from the Materials Project in space group Cc, lies 7 meV per atom below the crystal."], "on_the_method": {"known_error": "In our tests on 19 halides to which it gave over 6 eV, HSE06 was 2 eV narrower than the measured gap on average."}}, "run_times": {"this_property": ["HSE06 single point with band energies (14 atoms, 18 k-points, bands at 6 k-points): 34 s on 16 vCPUs (Intel Xeon).", "r²SCAN single point, 2 runs (14 atoms): 18 s (30 k-points) and 20 s (135 k-points) on 4 vCPUs (Intel Xeon).", "r²SCAN single point with band energies (14 atoms, 30 k-points, bands at 48 k-points): 20 s on 16 vCPUs (Intel Xeon).", "r²SCAN single point with band energies (14 atoms, 30 k-points, bands at 4 k-points): 15 s on 4 vCPUs (Intel Xeon).", "r²SCAN+SOC single point with band energies (14 atoms, 30 k-points, with a search for the band edges over many further k-points): 10 s on 16 vCPUs (Intel Xeon).", "Together these used 21 vCPU-minutes.", "Of these, the runs added for a study of the band edges with spin–orbit coupling (methods run: r²SCAN, r²SCAN+SOC) used 12 vCPU-minutes.", "A calculation may also rest on runs that weren't added for it."]}}